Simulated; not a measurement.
{"formula": "Hf2PtAg3", "space_group": "P4mm", "property": "electric field gradients and quadrupole couplings", "method": {"name": "r²SCAN", "program": "dft", "known_error": "These runs use the DFT code's usual PAW data, as the ground state did."}, "notes": ["The gradients are for atoms at rest. Vzz is the tensor's principal value of largest size. A coupling is the size of eQVzz/h, for the isotope's tabulated quadrupole moment Q (Stone, IAEA, INDC(NDS)-0833, 2021). A site's number counts its element's sites in the structure's order.", "Spin–orbit coupling is left out, which can move the gradients at and beside Hf and Pt. In our tests it moved some heavy elements' by next to nothing, and Bi's in Bi₂Se₃ by over half.", "We haven't compared a gradient at Pt with measurement, so the known error doesn't cover it.", "The gradients are those of the magnetic state, whose order, uneven filling of the orbitals or slight distortion can give a site a gradient or an asymmetry that the structure's symmetry forbids. Where it makes a site's atoms differ, the largest is given. An NQR line leaves out the hyperfine field of that order, which would split it.", "The remaining notes are on the crystal's structure and ground state.", "r²SCAN can give a metal moments that are too large, or that the real one lacks, and can choose the wrong order."], "caution": "Some of these results are doubtful; see the notes after them.", "structure": {"cell": {"a": 3.51, "c": 8.793}, "sites": [["Hf", "1a", 0, 0, 0], ["Hf", "1b", 0.5, 0.5, 0.4799], ["Pt", "1a", 0, 0, 0.3359], ["Ag", "1a", 0, 0, 0.6656], ["Ag", "1b", 0.5, 0.5, 0.1617], ["Ag", "1b", 0.5, 0.5, 0.8232]], "relaxed_in": "r²SCAN", "starting_structure": "a calculated one from the Open Quantum Materials Database"}, "values": {"sites": {"Hf1": {"Vzz_1e21_V_per_m2": null}, "Hf2": {"Vzz_1e21_V_per_m2": 8.16, "asymmetry": 0.0, "isotope": "177Hf", "quadrupole_coupling_size_MHz": 665, "highest_NQR_line_MHz": 142}, "Pt": {"Vzz_1e21_V_per_m2": -16.1, "asymmetry": 0.0, "Vzz_axis": "along c (along its bonds to Ag and Hf)"}, "Ag1": {"Vzz_1e21_V_per_m2": -2.89, "asymmetry": 0.0}, "Ag2": {"Vzz_1e21_V_per_m2": -1.68, "asymmetry": 0.0}, "Ag3": {"Vzz_1e21_V_per_m2": -0.66, "asymmetry": 0.0}}}, "ground_state": {"method": "r²SCAN", "program": "dft", "energy_above_hull_meV_per_atom": 83, "magnetic_order": "antiferromagnetic", "kind_of_order_is_decided_in_this_method": false}, "notes_on_the_results": {"notes": ["In 10²¹ V/m², Vzz comes out as +1.56 (asymmetry 0.00) at Hf1. That isn't given as a value, since it changes much with the k-points.", "By Löwdin's projections in the DFT code, Pt's d orbitals hold 8.97 electrons, and dxy + dx²−y² − (dxz + dyz)/2 − dz² is +0.05, with z along the axis of Vzz. These counts move charge from anions to cations, so they compare only between sites with like neighbours, and to about 0.03 electron. A positive imbalance makes Vzz more positive, but uneven p orbitals, which aren't counted, often outweigh it.", "The gradient at Pt is what is left of large parts that cancel.", "At Hf2, Ag1, Ag2 and Ag3, a coarser mesh of k-points may change the gradient by up to a quarter, or by 0.04 × 10²¹ V/m² where it is small.", "The remaining notes are on the crystal's structure and ground state.", "The magnetic order is undecided, since the lowest states are too close to rank with confidence."]}, "run_times": {"this_property": ["r²SCAN single point with electric field gradients (12 atoms, 900 k-points, spin-polarised): 2.0 min on 16 vCPUs (Intel Xeon).", "r²SCAN single point with electric field gradients on a coarser k-mesh as a check (12 atoms, 392 k-points, spin-polarised): 2.0 min on 4 vCPUs (Intel Xeon).", "r²SCAN single point (12 atoms, 392 k-points, spin-polarised): 2.1 min on 16 vCPUs (Intel Xeon).", "Together these used 74 vCPU-minutes."]}}